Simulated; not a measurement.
{"formula": "K2NpSbTe4", "space_group": "P2/m", "property": "refractive index and optical absorption", "method": {"name": "r²SCAN+rVV10 by independent particles, moved to HSE06's gap, without excitons, local fields, phonons or spin–orbit coupling", "program": "dft", "known_error": "We have no test on magnets, and in our tests on 54 other crystals with direct gaps over 1.2 eV, it missed the refractive index measured below the gap by 3% on average."}, "notes": ["Spin–orbit coupling, which is left out, splits a partly filled f shell, and may change the gap and this spectrum markedly.", "The onsets share the error of HSE06's gap. We have no test on such magnets, and in our tests on four magnetic dioxides of actinides HSE06 missed the measured gap by 0.3 eV on average.", "The remaining notes are on the crystal's structure and ground state.", "A partly filled 5f shell has several states in r²SCAN, and a calculation can end in one that is up to 0.1 eV per atom above the lowest, with another gap and another ranking of the magnetic orders.", "The ground state's moments on neptunium are the spins alone, without the orbital moments that spin–orbit coupling brings. The real moments on neptunium, and their order, may be quite different, or they may vanish.", "The ground state's two gaps alone don't show whether spin–orbit coupling has inverted the bands.", "With moments on an open 5f shell, the gap in r²SCAN+rVV10 was typically one to two thirds of HSE06's in our tests, both without spin–orbit coupling, which may narrow them.", "With spin–orbit coupling a gap in r²SCAN+rVV10 is usually too narrow, unless the bands are inverted, so it needn't be nearer the real one than the gap without.", "r²SCAN+rVV10 can choose the wrong magnetic order, or give one to a crystal that really has none."], "caution": "Some of these results are doubtful; see the notes after them.", "structure": {"cell": {"a": 7.863, "b": 4.516, "c": 8.521, "beta": 107.72}, "sites": [["K", "1a", 0, 0, 0], ["K", "1e", 0.5, 0.5, 0], ["Np", "1f", 0, 0.5, 0.5], ["Sb", "1g", 0.5, 0, 0.5], ["Te", "2m", 0.2439, 0, 0.7153], ["Te", "2n", 0.2681, 0.5, 0.2889]], "relaxed_in": "r²SCAN+rVV10", "starting_structure": "a calculated one from the Alexandria database"}, "values": {"refractive_index_at_long_wavelengths": 2.9, "electronic_permittivity": 8.43, "refractive_index_at_589_nm": 3.58, "refractive_index_at_589_nm_by_polarisation": {"nearly perpendicular to the ab plane": 3.11, "at 8° from a": 3.69, "along b": 3.89}, "birefringence_at_long_wavelengths": 0.364, "birefringence_at_589_nm": 0.785, "abbe_number": null, "onset_of_direct_absorption_at_1_per_μm_eV": 2.0, "onset_above_band_gap_eV": 0.5, "onset_of_direct_absorption_at_10_per_μm_eV": 2.29, "direct_absorption_at_589_nm_per_μm": 2.0, "efficiency_of_an_ideal_solar_cell_0.5_μm_thick_by_direct_absorption_percent": 18.1}, "ground_state": {"method": "r²SCAN+rVV10", "program": "dft", "energy_above_hull_meV_per_atom": 0, "magnetic_order": "antiferromagnetic", "kind_of_order_is_decided_in_this_method": false}, "notes_on_the_results": {"notes": ["Every transition is moved up by 0.63 eV, which makes the least direct gap 1.51 eV, as in HSE06. That is also its band gap, to within 0.02 eV.", "The transition across r²SCAN+rVV10's least direct gap is weak: its Kane energy 2|p|²/m is 0.02 eV, as a mean over polarisations. The first transition at that point whose mean Kane energy is 1 eV or more lies 0.78 eV higher.", "Direct absorption that is under 1 per μm, but can still matter in a thick piece, begins at the least direct gap of 1.51 eV.", "Some polarisation reaches 1 per μm at 1.88 eV, and at 2.27 eV all of them do, a spread of 0.38 eV. The first polarisation lies along b and the last at 23° from c, 90° apart.", "Up to 9 eV, the mean ε₂, smoothed by 0.1 eV, has peaks of 16 at 3.7 eV and 6.4 at 7.1 eV.", "Light of 589 nm lies above the direct gap, so the index there is the real part of a complex one, which we haven't tested and which can change fast with the wavelength. The mean index rises by 0.6151 from 656 to 486 nm, for an Abbe number of 4.2, which doesn't count, since the crystal absorbs at or near those wavelengths.", "Sunlight (AM1.5G) offers 28.8 mA/cm² above the band gap of 1.50 eV, of which a film 500 nm thick on a mirror, with no reflection at its front, absorbs 16.5. With only the radiative loss of a perfect absorber with that gap, a film's efficiency would be 18.1%.", "In a magnet one shift for all transitions is crude, and those within an ion's own shell, which colour many such crystals, are missing. With Np, spin–orbit coupling could lower the edge by anything from almost nothing to about 1.2 eV, and no value from this spectrum is corrected for that. If p, d or f levels of Np, Sb and Te form a band edge, spin–orbit coupling mixes them, which can brighten a weak or forbidden transition, though not one that parity forbids, and can shrink the spread between polarisations. r²SCAN+rVV10 misplaces the f levels of Np, so the transitions from or to them are unreliable.", "The remaining notes are on the crystal's structure and ground state.", "Its orders lie further apart than couplings of spins could put them, mostly by their fillings of the 5f orbitals, so the order is in doubt."]}, "run_times": {"this_property": ["HSE06 single point with band energies, 2 runs (16 atoms, 18 k-points, bands at 9 k-points, spin-polarised): 12 to 27 min each on 32 vCPUs (AMD EPYC).", "PBEsol+U single point, 3 runs (16 atoms, 6 k-points, spin-polarised): 21 s to 7.8 min each on 4 vCPUs, summing to 9.2 min.", "PBEsol+U search for the lowest filling of the orbitals (16 atoms, 6 k-points, spin-polarised, light settings): 3.5 min on 4 vCPUs (AMD EPYC).", "r²SCAN+rVV10 single point with independent-particle optics, 2 runs (16 atoms, 64 k-points, spin-polarised): 70 s (1 k-point for the optics, 52 empty bands) and 32 min (122 empty bands, k·p interpolation between the k-points) on 16 vCPUs (AMD EPYC).", "Together these used 30 vCPU-hours."]}}